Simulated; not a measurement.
{"material": "amorphous SiO₂/largely crystalline HfO₂ with an oxide layer of 75% Ti and 25% Ta", "family": "dipole layers between amorphous silica and largely crystalline hafnia", "design": {"dopant": "Ti", "codopant": "Ta", "share": 25}, "added_cations_1e14_per_cm2": {"Ta": 1.81, "Ti": 5.44}, "method": "Learned potentials made this structure. NEP89 quenched the two films, and PET-MAD relaxed them, and then, with every mass set to 25 u, melted the middle of the stack at 5000 K, held it at 3200 K for 4.5 ps, cooled it to 1400 K in 9 ps and then to 100 K, and relaxed it. r²SCAN at 500 eV (PAW, Γ point, dipole correction) then relaxed it for up to 12 steps, towards 0.12 eV/Å. Atoms tagged 0 stayed where the potentials put them, and those tagged 2 moved as one body. The undoped stacks' and crystalline oxides' values were calculated beforehand in the DFT code, with the same PAW files. A threshold shift is the vacuum step of a blank, which is the same stack with a layer of HfO₂, less this stack's.", "check_against_measurements": "This method missed its check: for six elements, differences between mean shifts were 0.32 V off, where 0.25 was allowed and predicting no change gives 0.44. That supports a large change's direction, and not its size. The other quantities are unchecked. Measured with Ti alone, in other stacks: about +0.25 V for 1 nm of its oxide (Maeng et al., Applied Physics Letters 96, 082905, 2010).", "limits": "There is no silicon channel, gate metal or fixed charge, and the layer was put at the interface by hand. The potentials have no explicit long-range electrostatics. PET-MAD's energies favour large dipoles more than r²SCAN's do, so it probably exaggerates differences between layers. The slab's free faces can set its gap. The melt's height is fixed by an assumed volume for each oxide, which the added thickness mostly repeats.", "note": "This is one small glass. Its step scatters from glass to glass by 0.6 to 1.2 V, depending on the layer, so only the mean of many is a prediction. A state's shares are as the DFT code divides it among the atoms, and another division would give other shares.", "zero_of_the_shifts": "The blank only adds HfO₂ to HfO₂, which should shift nothing, yet its vacuum step lies 0.26 ± 0.05 V from that of the stack with no layer, for an unknown cause. So the zero of these shifts is unsure by about that much, and those from the blank were mostly more negative than the measured ones.", "threshold_shift_of_all_cells_V": {"mean": -0.002, "standard_error": 0.066, "cells": 128, "mean_from_the_stack_with_no_layer": 0.263}, "r2SCAN": {"vacuum_step_hafnia_less_silica_eV": -1.817, "slab_gap_eV": 3.598, "highest_filled_state_shares": {"O": 0.95, "Si": 0.02, "Hf": 0.02, "Ti": 0.01, "Ta": 0.0}, "lowest_empty_state_shares": {"O": 0.19, "Si": 0.0, "Hf": 0.02, "Ti": 0.78, "Ta": 0.01}, "threshold_shift_V": -0.024, "largest_force_left_eV_per_angstrom": 0.101, "dopants": {"Ta": {"effective_coordination_number": 4.73, "oxygen_bond_angstrom": 1.915, "share_of_its_oxygens_on_Si": 0.1, "share_of_its_oxygens_on_Hf": 0.8}, "Ti": {"effective_coordination_number": 4.53, "oxygen_bond_angstrom": 1.872, "share_of_its_oxygens_on_Si": 0.25, "share_of_its_oxygens_on_Hf": 0.58}}, "Si_O_Si_bridges": 43, "oxygens_on_one_Si": 10, "O_O_bonds": 0}, "structure_from_the_learned_potentials": {"cell_angstrom": [10.5, 10.5, 29.0], "elements": "O Si O Si O O Si Si O Si O Si O O O O Si O O O O Si Si O O O Si O O O O O Si O O O O Si O O O O Si O O Si Si Si O O O Si O O Si O O O O O O Si Si O O O O O Si Si Si Si O Hf O O Hf O O O Hf Hf O O O Hf O Hf O Hf O O Hf O O O O Hf O O O O O Hf Hf O O Hf Hf O O Hf Hf O Hf O O Hf O O O O O O O O Hf O Hf O Hf O O O O O O Hf O O O Hf Hf Hf O Ti O O O Ta O Ti Ti O O Ti O Ti O O O O O Ti Ta O O O O", "tags": "0011100001111100010101111001100101010111011010111111001101100000000000111122222221121211112122221211111121212222222221211112222111221212111121111111111111111111111111111", "positions_angstrom": [[10.264, 2.8, 5.306], [2.263, 7.018, 6.851], [5.077, 5.152, 12.132], [9.626, 2.875, 11.313], [3.513, 6.523, 10.71], [3.798, 2.827, 8.096], [10.419, 5.594, 7.346], [8.931, 3.667, 5.815], [3.517, 6.931, 5.848], [6.257, 6.015, 11.449], [4.756, 1.225, 9.979], [3.701, 2.416, 9.636], [7.621, 5.575, 12.225], [4.081, 9.019, 9.82], [2.628, 7.058, 8.431], [5.298, 7.05, 7.672], [6.586, 6.3, 8.264], [8.15, 8.826, 12.648], [7.691, 7.498, 8.329], [9.014, 6.79, 10.487], [1.378, 5.684, 6.668], [1.659, 1.358, 11.348], [6.59, 9.006, 12.184], [9.212, 2.409, 9.807], [0.728, 0.07, 11.019], [4.754, 1.205, 6.154], [3.985, 2.627, 6.491], [6.365, 9.911, 10.844], [2.841, 1.335, 12.452], [5.816, 10.239, 8.125], [1.142, 0.468, 5.937], [5.998, 7.569, 11.777], [9.658, 3.0, 8.377], [6.466, 2.656, 17.536], [2.437, 2.69, 5.943], [0.594, 2.456, 11.828], [10.167, 6.987, 8.123], [9.143, 5.816, 11.739], [3.801, 3.801, 10.44], [5.823, 9.545, 13.536], [7.506, 3.908, 5.029], [1.573, 8.298, 10.361], [5.24, 10.194, 9.695], [3.308, 9.922, 7.247], [2.324, 4.88, 12.375], [5.055, 7.336, 6.084], [0.613, 9.495, 9.828], [9.087, 7.618, 9.133], [6.356, 5.792, 9.809], [8.59, 2.349, 12.428], [9.552, 9.081, 9.614], [3.6, 5.068, 11.437], [1.452, 8.335, 6.343], [1.031, 9.946, 8.343], [3.012, 7.762, 9.833], [2.258, 1.766, 9.912], [5.306, 8.948, 5.861], [8.822, 7.307, 15.149], [0.461, 7.715, 16.856], [5.923, 6.235, 5.219], [10.247, 4.506, 8.529], [1.723, 9.815, 6.922], [6.281, 4.722, 5.79], [6.855, 5.044, 7.28], [4.933, 3.802, 5.862], [8.547, 2.899, 7.198], [9.44, 5.187, 6.125], [0.447, 2.175, 7.792], [0.943, 2.064, 6.222], [4.836, 10.209, 6.819], [0.483, 0.115, 14.999], [9.092, 2.509, 13.998], [0.54, 5.347, 20.377], [0.636, 9.415, 18.193], [0.559, 6.439, 23.908], [0.554, 8.881, 23.969], [9.309, 2.493, 23.546], [2.305, 6.488, 21.949], [4.054, 6.438, 23.906], [2.306, 1.241, 21.965], [2.305, 7.734, 23.538], [3.73, 4.3, 18.517], [4.048, 7.877, 20.066], [9.305, 9.213, 22.156], [2.323, 3.328, 14.659], [5.808, 2.493, 23.547], [5.796, 0.004, 18.441], [5.867, 1.424, 19.841], [0.63, 0.158, 20.211], [2.213, 6.843, 19.891], [5.802, 6.492, 21.948], [9.553, 5.283, 18.418], [0.558, 5.076, 22.431], [2.306, 3.959, 22.15], [7.557, 8.881, 23.971], [0.556, 3.638, 23.965], [7.539, 0.088, 20.319], [9.306, 7.737, 23.539], [5.752, 5.072, 18.433], [5.785, 7.879, 18.16], [2.054, 0.502, 14.892], [4.283, 9.367, 16.398], [0.47, 7.907, 19.768], [7.75, 4.058, 18.494], [4.056, 10.328, 22.447], [5.825, 7.159, 15.306], [9.309, 6.489, 21.952], [7.48, 9.259, 18.52], [7.557, 10.329, 22.449], [5.808, 3.964, 22.152], [7.557, 1.196, 23.924], [2.307, 2.491, 23.547], [0.556, 10.328, 22.448], [9.31, 3.959, 22.148], [7.56, 5.075, 22.428], [0.56, 1.194, 23.924], [4.054, 8.879, 23.967], [9.316, 1.358, 19.85], [4.057, 1.193, 23.922], [4.036, 0.137, 20.308], [9.5, 2.835, 18.353], [3.88, 5.344, 20.216], [9.256, 10.285, 18.555], [5.807, 9.217, 22.16], [7.56, 3.638, 23.962], [5.807, 1.245, 21.965], [5.805, 7.735, 23.538], [8.781, 7.661, 18.007], [9.261, 6.733, 19.855], [7.209, 9.546, 16.391], [4.056, 5.075, 22.43], [2.305, 9.214, 22.156], [7.602, 5.324, 20.206], [9.307, 1.24, 21.966], [7.496, 7.88, 20.116], [7.554, 6.441, 23.902], [4.237, 2.615, 19.584], [2.329, 1.427, 19.814], [2.391, 0.014, 18.346], [2.082, 2.978, 18.357], [4.056, 3.636, 23.963], [1.202, 4.832, 14.011], [4.108, 9.292, 18.515], [5.804, 6.699, 19.815], [0.553, 2.665, 20.283], [9.457, 8.075, 13.67], [3.847, 5.679, 16.906], [9.794, 4.466, 11.251], [0.201, 9.264, 14.113], [1.971, 6.524, 16.591], [7.528, 2.602, 19.96], [3.105, 1.772, 14.244], [0.5, 3.912, 18.956], [9.931, 3.88, 14.085], [10.124, 6.494, 12.869], [5.784, 5.743, 16.451], [10.029, 1.259, 14.398], [9.354, 6.459, 16.671], [0.231, 10.357, 16.537], [0.466, 5.347, 16.142], [2.254, 6.481, 14.776], [4.787, 1.624, 15.054], [5.571, 4.307, 15.431], [6.17, 2.617, 15.726], [5.771, 9.02, 15.398], [7.661, 5.399, 16.776], [7.754, 2.445, 14.904], [1.913, 5.427, 18.392], [2.534, 7.928, 18.047]]}, "structure_after_r2SCAN": {"cell_angstrom": [10.5, 10.5, 29.0], "elements": "O Si O Si O O Si Si O Si O Si O O O O Si O O O O Si Si O O O Si O O O O O Si O O O O Si O O O O Si O O Si Si Si O O O Si O O Si O O O O O O Si Si O O O O O Si Si Si Si O Hf O O Hf O O O Hf Hf O O O Hf O Hf O Hf O O Hf O O O O Hf O O O O O Hf Hf O O Hf Hf O O Hf Hf O Hf O O Hf O O O O O O O O Hf O Hf O Hf O O O O O O Hf O O O Hf Hf Hf O Ti O O O Ta O Ti Ti O O Ti O Ti O O O O O Ti Ta O O O O", "tags": "0011100001111100010101111001100101010111011010111111001101100000000000111122222221121211112122221211111121212222222221211112222111221212111121111111111111111111111111111", "positions_angstrom": [[10.264, 2.8, 5.306], [2.263, 7.018, 6.851], [4.986, 5.123, 12.124], [9.521, 2.839, 11.29], [3.425, 6.507, 10.732], [3.798, 2.827, 8.096], [10.419, 5.594, 7.346], [8.931, 3.667, 5.815], [3.517, 6.931, 5.848], [6.155, 5.986, 11.419], [4.665, 1.2, 9.974], [3.636, 2.408, 9.626], [7.515, 5.558, 12.205], [4.049, 8.999, 9.807], [2.628, 7.058, 8.431], [5.298, 7.05, 7.672], [6.586, 6.3, 8.264], [7.959, 8.822, 12.676], [7.691, 7.498, 8.329], [8.976, 6.775, 10.479], [1.378, 5.684, 6.668], [1.568, 1.363, 11.326], [6.407, 8.982, 12.183], [9.179, 2.376, 9.775], [0.671, 0.059, 11.013], [4.754, 1.205, 6.154], [3.985, 2.627, 6.491], [6.283, 9.916, 10.856], [2.729, 1.317, 12.451], [5.816, 10.239, 8.125], [1.142, 0.468, 5.937], [5.881, 7.539, 11.719], [9.658, 3.0, 8.377], [6.09, 2.65, 17.366], [2.437, 2.69, 5.943], [0.487, 2.436, 11.831], [10.167, 6.987, 8.123], [9.032, 5.782, 11.716], [3.714, 3.781, 10.449], [5.543, 9.483, 13.485], [7.506, 3.908, 5.029], [1.539, 8.295, 10.362], [5.191, 10.189, 9.678], [3.308, 9.922, 7.247], [2.218, 4.856, 12.372], [5.055, 7.336, 6.084], [0.588, 9.489, 9.817], [9.082, 7.61, 9.129], [6.315, 5.761, 9.792], [8.426, 2.301, 12.336], [9.532, 9.073, 9.609], [3.505, 5.047, 11.439], [1.452, 8.335, 6.343], [1.031, 9.946, 8.343], [2.976, 7.755, 9.838], [2.18, 1.782, 9.903], [5.306, 8.948, 5.861], [8.414, 7.242, 15.105], [-0.03, 7.636, 16.872], [5.923, 6.235, 5.219], [10.247, 4.506, 8.529], [1.723, 9.815, 6.922], [6.281, 4.722, 5.79], [6.855, 5.044, 7.28], [4.933, 3.802, 5.862], [8.547, 2.899, 7.198], [9.44, 5.187, 6.125], [0.447, 2.175, 7.792], [0.943, 2.064, 6.222], [4.836, 10.209, 6.819], [0.18, 0.057, 14.975], [8.851, 2.462, 13.923], [0.022, 5.282, 20.363], [0.083, 9.366, 18.184], [0.022, 6.392, 23.892], [0.017, 8.833, 23.953], [8.772, 2.445, 23.53], [1.768, 6.441, 21.933], [3.518, 6.39, 23.89], [1.769, 1.193, 21.949], [1.768, 7.687, 23.522], [3.234, 4.234, 18.496], [3.538, 7.83, 20.055], [8.768, 9.166, 22.14], [2.096, 3.292, 14.656], [5.271, 2.445, 23.531], [5.291, -0.046, 18.428], [5.338, 1.337, 19.859], [0.084, 0.098, 20.198], [1.729, 6.79, 19.871], [5.266, 6.445, 21.932], [9.061, 5.237, 18.392], [0.021, 5.028, 22.415], [1.769, 3.911, 22.133], [7.02, 8.833, 23.955], [0.019, 3.59, 23.949], [7.031, 0.033, 20.306], [8.769, 7.689, 23.523], [5.249, 5.008, 18.395], [5.276, 7.822, 18.16], [1.744, 0.469, 14.865], [3.824, 9.349, 16.363], [-0.019, 7.834, 19.742], [7.25, 4.021, 18.445], [3.519, 10.28, 22.431], [5.335, 7.138, 15.3], [8.772, 6.441, 21.936], [6.972, 9.2, 18.5], [7.02, 10.281, 22.433], [5.271, 3.916, 22.136], [7.02, 1.148, 23.908], [1.77, 2.443, 23.531], [0.019, 10.28, 22.432], [8.773, 3.911, 22.131], [7.022, 5.027, 22.412], [0.022, 1.146, 23.908], [3.517, 8.832, 23.951], [8.778, 1.321, 19.829], [3.52, 1.146, 23.906], [3.516, 0.088, 20.301], [8.991, 2.791, 18.358], [3.37, 5.278, 20.198], [8.736, 10.27, 18.503], [5.27, 9.17, 22.143], [7.023, 3.59, 23.946], [5.27, 1.197, 21.949], [5.268, 7.688, 23.522], [8.296, 7.624, 17.998], [8.748, 6.686, 19.832], [6.735, 9.469, 16.387], [3.519, 5.027, 22.414], [1.768, 9.166, 22.14], [7.089, 5.276, 20.175], [8.77, 1.192, 21.95], [6.983, 7.829, 20.106], [7.017, 6.393, 23.886], [3.75, 2.538, 19.508], [1.808, 1.358, 19.799], [1.862, -0.078, 18.371], [1.564, 2.914, 18.38], [3.518, 3.588, 23.947], [0.991, 4.782, 13.928], [3.604, 9.237, 18.47], [5.3, 6.64, 19.79], [0.022, 2.599, 20.288], [9.207, 7.99, 13.683], [3.36, 5.536, 16.858], [9.688, 4.432, 11.235], [-0.042, 9.165, 14.144], [1.503, 6.447, 16.585], [6.971, 2.549, 19.894], [2.852, 1.714, 14.246], [-0.009, 3.864, 18.963], [9.737, 3.797, 14.02], [9.966, 6.433, 12.9], [5.304, 5.663, 16.372], [9.719, 1.17, 14.34], [8.914, 6.406, 16.642], [-0.142, 10.314, 16.507], [0.013, 5.298, 16.104], [1.862, 6.452, 14.777], [4.549, 1.476, 14.997], [5.174, 4.267, 15.28], [5.871, 2.606, 15.582], [5.315, 9.006, 15.354], [7.177, 5.38, 16.754], [7.489, 2.475, 14.793], [1.424, 5.361, 18.383], [2.087, 7.83, 17.999]]}, "run_times": ["melt and quench of 2 cells with the learned potential PET-MAD, 64 runs (169 atoms): 2,321 to 8,262 s each on 4 vCPUs (AMD EPYC, Intel Xeon).", "r²SCAN relaxation, 128 runs (169 atoms): 108 to 1,834 s each on 16 vCPUs (AMD EPYC, Intel Xeon).", "HSE06 single point, 4 runs (169 atoms): 456 to 996 s each on 16 vCPUs (AMD EPYC, Intel Xeon)."]}